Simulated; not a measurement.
{"material": "amorphous Si₆₀Mg₄₀ oxynitride with 44% N", "family": "silicate glasses and oxynitrides", "design": {"base": "Si", "second": "Mg", "second_percent": 40, "third": null, "third_percent": 0, "fourth": null, "fourth_percent": 0, "nitrogen": 44}, "nominal_atomic_percent": {"Mg": 17.3, "N": 24.96, "O": 31.77, "Si": 25.96}, "method": "One cell of this glass, which learned potentials quenched from the melt and DFT then relaxed. One cell's values scatter about the glass's. Springs kept the hot anions from pairing. So fast a quench leaves more disorder than a real glass has, and the composition may really crystallise or unmix. VASP then calculated the cells in r²SCAN+rVV10 at one k-point, without spin. A cell counts as relaxed if no force is over 0.15 eV/Å. A learned potential proposes how the ions follow a strain or a field, and directions in which it slides are pinned. That can leave one cell's modulus a fifth too high. The moduli are Voigt's averages, an upper bound. Neighbours are counted within 1.32 times the cation's usual distance to its three nearest anions, and their means are over the cations. The mean bond length averages each kind of bond's median. The formation energy is from the elements' crystals and molecules, whose runs had their own cutoff and k-meshes, with no correction. The electrons' responses are plain r²SCAN's. The spectrum is of independent electrons on a finer mesh, with the empty bands raised by HSE06's shift. Tauc's line is fitted where α is 30,000 to 200,000 per cm, and no gap is given where it ends well below the cells' lowest transitions. The index is at 633 nm, from ε∞ in a finite field, with that spectrum's dispersion.", "check_against_measurements": {"summary": "Against measurements on dense films and bulk glasses of oxides and oxynitrides, this method's mean error, and its root-mean-square error in a change, were: density 1% low and 5% (45 cases); Young's modulus 18% low and 21% (29 cases); index 1% high and 3% (34 cases); dielectric constant κ 3% low and 37% (76 cases); Tauc gap 13% low and 23% (31 cases, and 1 with no value). Over amorphous materials of all sorts, they were 1% high and 2% for 50 bond lengths, and 1% high and 13% for 53 coordination numbers. No formation energy or thermal conductivity was compared.", "properties": {"density": {"bar": "met", "least_change_taken_as_resolved": "12%"}, "Young's modulus": {"bar": "missed, with an error in a change of 21% (23% among films), against a bar of 11% and 64% for predicting no change", "least_change_taken_as_resolved": "26%"}, "refractive index": {"bar": "missed, with an error in a change of 4.1% among films, against a bar of 3.5% and 19% for predicting no change", "least_change_taken_as_resolved": "7%"}, "dielectric constant κ": {"bar": "missed, with an error in a change of 37% (45% among films), against a bar of 15% and 90% for predicting no change", "least_change_taken_as_resolved": "45%"}, "Tauc gap": {"bar": "missed, with an error in a change of 23%, against a bar of 9% and 39% for predicting no change", "least_change_taken_as_resolved": "26%"}, "mean bond length": {"bar": "missed, with an error in a change of 2.7% among films, against a bar of 2% and 22% for predicting no change", "least_change_taken_as_resolved": "4%"}, "mean coordination number": {"bar": "missed, with an error in a change of 13% (15% among films), against a bar of 10% and 69% for predicting no change", "least_change_taken_as_resolved": "17%"}}}, "atoms_in_the_cell": {"Mg": 18, "N": 26, "O": 33, "Si": 27}, "density_g_per_cm3": 2.834, "youngs_modulus_gpa": 136.668, "mean_coordination": 4.267, "mean_bond_length_angstrom": 1.865, "formation_energy_ev_per_atom": -2.135, "bulk_modulus_gpa": 102.886, "shear_modulus_gpa": 53.444, "failures": [], "structure_from_the_learned_potential": {"cubic_cell_side_angstrom": 10.705, "positions_angstrom": {"Mg": [[1.208, 8.726, 10.511], [10.552, 3.236, 2.893], [8.917, 9.843, 9.303], [5.108, 3.522, 10.393], [8.134, 0.969, 3.305], [6.93, 10.397, 6.747], [6.183, 2.104, 5.028], [10.456, 9.332, 2.141], [4.301, 6.67, 6.744], [1.988, 0.809, 3.109], [2.584, 1.843, 8.565], [2.653, 4.413, 1.364], [4.732, 6.776, 0.669], [8.111, 2.031, 9.949], [5.198, 4.89, 3.952], [6.878, 7.653, 9.463], [3.774, 0.719, 0.053], [1.67, 4.685, 6.926]], "N": [[2.827, 4.595, 5.181], [8.258, 8.452, 0.189], [1.982, 1.781, 4.945], [1.406, 4.795, 10.243], [7.569, 8.997, 8.048], [7.227, 8.671, 5.381], [8.902, 1.583, 7.785], [7.177, 3.429, 0.374], [9.853, 8.261, 4.366], [0.39, 8.718, 8.493], [0.897, 2.552, 7.456], [7.214, 7.451, 3.214], [6.431, 6.509, 7.201], [8.906, 5.535, 4.382], [10.443, 0.355, 5.74], [9.276, 7.199, 6.763], [6.627, 4.102, 5.368], [4.535, 1.92, 9.26], [6.821, 4.749, 2.522], [8.769, 5.874, 1.424], [6.36, 1.87, 2.814], [8.458, 9.868, 2.643], [3.878, 0.452, 2.235], [3.994, 8.206, 2.038], [4.715, 7.001, 4.653], [9.652, 6.526, 9.632]], "O": [[3.753, 2.729, 6.796], [2.047, 1.56, 10.38], [2.557, 7.256, 9.945], [10.238, 1.673, 9.988], [6.455, 6.081, 10.636], [1.936, 0.166, 7.359], [0.495, 5.85, 7.966], [1.275, 8.826, 5.898], [0.062, 7.738, 1.102], [3.967, 5.618, 2.47], [4.142, 2.97, 1.46], [8.006, 0.3, 0.059], [2.973, 9.747, 10.025], [3.133, 8.494, 7.701], [5.935, 3.822, 8.017], [4.373, 2.637, 4.126], [1.236, 4.549, 2.926], [2.133, 6.932, 3.74], [0.734, 1.843, 1.89], [8.769, 2.676, 2.549], [5.002, 7.973, 9.658], [9.352, 2.891, 5.242], [8.402, 4.606, 6.987], [6.004, 9.822, 1.233], [5.851, 1.312, 6.819], [9.761, 3.863, 9.092], [0.555, 5.836, 5.338], [3.942, 5.122, 10.518], [7.835, 0.851, 5.267], [0.908, 10.007, 3.524], [5.464, 9.552, 3.813], [3.148, 5.543, 7.99], [0.384, 10.323, 0.584]], "Si": [[4.764, 9.669, 2.318], [10.268, 7.243, 8.162], [4.686, 1.922, 2.565], [7.34, 5.095, 0.786], [1.717, 5.425, 4.199], [1.144, 1.255, 6.298], [7.264, 3.096, 2.085], [7.976, 5.946, 2.981], [10.691, 5.147, 9.438], [9.367, 7.207, 0.48], [6.752, 4.845, 6.999], [9.117, 1.426, 6.104], [0.227, 9.567, 4.899], [8.251, 8.687, 3.865], [5.096, 2.37, 7.778], [7.639, 9.764, 1.062], [2.727, 5.619, 9.563], [5.975, 8.062, 4.331], [3.157, 2.944, 5.245], [1.633, 9.232, 7.432], [7.616, 7.789, 6.884], [9.873, 6.72, 5.239], [0.677, 1.19, 0.394], [3.555, 8.449, 9.325], [8.361, 4.225, 5.392], [10.231, 2.417, 8.467], [3.671, 7.064, 3.218]]}}, "structure_relaxed_by_dft": {"cubic_cell_side_angstrom": 10.695, "positions_angstrom": {"Mg": [[1.215, 8.714, 10.513], [10.528, 3.262, 2.86], [8.927, 9.845, 9.312], [5.103, 3.524, 10.379], [8.13, 0.973, 3.306], [6.926, 10.389, 6.747], [6.177, 2.095, 5.018], [10.445, 9.327, 2.14], [4.299, 6.671, 6.742], [1.978, 0.818, 3.11], [2.587, 1.847, 8.549], [2.657, 4.398, 1.36], [4.731, 6.766, 0.666], [8.091, 2.026, 9.925], [5.18, 4.886, 3.943], [6.877, 7.654, 9.465], [3.765, 0.72, 0.051], [1.665, 4.689, 6.914]], "N": [[2.834, 4.592, 5.177], [8.263, 8.451, 0.197], [1.984, 1.778, 4.938], [1.4, 4.791, 10.234], [7.584, 8.988, 8.052], [7.214, 8.668, 5.378], [8.887, 1.577, 7.78], [7.16, 3.425, 0.368], [9.843, 8.246, 4.358], [0.395, 8.71, 8.494], [0.889, 2.549, 7.449], [7.207, 7.445, 3.207], [6.426, 6.507, 7.194], [8.896, 5.526, 4.376], [10.433, 0.347, 5.738], [9.268, 7.193, 6.752], [6.618, 4.099, 5.36], [4.545, 1.906, 9.256], [6.808, 4.744, 2.515], [8.769, 5.862, 1.426], [6.348, 1.862, 2.814], [8.453, 9.858, 2.64], [3.864, 0.45, 2.229], [3.985, 8.197, 2.023], [4.707, 6.99, 4.643], [9.636, 6.52, 9.625]], "O": [[3.744, 2.726, 6.799], [2.049, 1.569, 10.364], [2.561, 7.25, 9.94], [10.223, 1.656, 9.978], [6.456, 6.08, 10.624], [1.943, 0.168, 7.351], [0.488, 5.837, 7.957], [1.278, 8.808, 5.896], [0.067, 7.73, 1.111], [3.956, 5.609, 2.465], [4.144, 2.971, 1.458], [7.996, 0.31, 0.065], [2.963, 9.744, 10.015], [3.138, 8.489, 7.692], [5.934, 3.816, 8.004], [4.366, 2.627, 4.123], [1.241, 4.544, 2.921], [2.128, 6.93, 3.735], [0.729, 1.856, 1.887], [8.753, 2.679, 2.545], [5.004, 7.97, 9.653], [9.345, 2.881, 5.235], [8.398, 4.6, 6.979], [5.998, 9.808, 1.234], [5.837, 1.307, 6.796], [9.741, 3.851, 9.104], [0.559, 5.827, 5.335], [3.941, 5.116, 10.504], [7.824, 0.839, 5.26], [0.916, 9.991, 3.518], [5.445, 9.546, 3.81], [3.142, 5.544, 7.977], [0.399, 10.315, 0.594]], "Si": [[4.751, 9.66, 2.311], [10.251, 7.239, 8.154], [4.674, 1.917, 2.565], [7.337, 5.088, 0.784], [1.724, 5.421, 4.195], [1.144, 1.255, 6.289], [7.242, 3.087, 2.077], [7.967, 5.94, 2.976], [10.672, 5.14, 9.43], [9.363, 7.195, 0.485], [6.746, 4.845, 6.991], [9.107, 1.415, 6.099], [0.23, 9.55, 4.895], [8.241, 8.681, 3.866], [5.094, 2.361, 7.771], [7.633, 9.757, 1.065], [2.719, 5.612, 9.553], [5.964, 8.054, 4.325], [3.153, 2.94, 5.244], [1.632, 9.224, 7.429], [7.612, 7.787, 6.878], [9.864, 6.708, 5.232], [0.68, 1.196, 0.391], [3.558, 8.446, 9.317], [8.354, 4.215, 5.382], [10.214, 2.411, 8.459], [3.665, 7.062, 3.21]]}}, "run_times": ["melt and quench on the learned potential PET-MAD-S 1.6 (with VASP's single points, to correct its pressure), 6 runs (97 to 104 atoms): 6,224 to 9,276 s each on 4 vCPUs (AMD EPYC).", "r²SCAN+rVV10 relaxation in VASP, 6 runs (97 to 104 atoms): 316 to 969 s each on 16 vCPUs (AMD EPYC).", "r²SCAN response to a field in VASP, 4 runs (97 to 104 atoms): 588 to 2,348 s each on 16 vCPUs (AMD EPYC).", "r²SCAN+rVV10 force constants in VASP, 4 runs (97 to 104 atoms): 449 to 1,016 s each on 16 vCPUs (AMD EPYC, Intel Xeon).", "r²SCAN+rVV10 elastic constants in VASP, 6 runs (97 to 104 atoms): 409 to 961 s each on 16 vCPUs (AMD EPYC).", "HSE06 levels in VASP, 4 runs (97 to 104 atoms): 154 to 231 s each on 16 vCPUs (AMD EPYC).", "r²SCAN optical spectrum in VASP, 4 runs (97 to 104 atoms): 314 to 668 s each on 16 vCPUs (AMD EPYC, Intel Xeon)."]}